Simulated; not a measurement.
{"formula": "Cd(CH4N2S)2(SCN)2", "space_group": "P-1", "property": "band gap under pressure", "method": {"name": "r²SCAN+rVV10, from cells of slightly less and more volume with the shape and atoms relaxed, at 0 K", "program": "dft", "known_error": "In our tests of r²SCAN on nine mostly stiff crystals without moments, the gap's dE/d ln V was on average 1.0 eV from the measured one and its dE/dP 7 meV per GPa, though a soft crystal's error per GPa can be many times that."}, "notes": ["Its molecules, chains or layers are only weakly bound to one another, so the modulus, and any slope per GPa, is rough.", "The remaining notes are on the crystal's structure and ground state.", "The gap in r²SCAN+rVV10 is typically 20 to 30% too narrow, by our tests."], "caution": "Some of these results are doubtful; see the notes after them.", "structure": {"cell": {"a": 3.998, "b": 7.496, "c": 10.043, "alpha": 84.97, "beta": 80.49, "gamma": 77.17}, "sites": [["Cd", "1a", 0, 0, 0], ["C", "2i", 0.1022, 0.8257, 0.3099], ["C", "2i", 0.2326, 0.3107, 0.1927], ["N", "2i", 0.0348, 0.0872, 0.7773], ["N", "2i", 0.0279, 0.5462, 0.7868], ["N", "2i", 0.364, 0.216, 0.2959], ["H", "2i", 0.1279, 0.5029, 0.6929], ["H", "2i", 0.1229, 0.4707, 0.8665], ["H", "2i", 0.2489, 0.2432, 0.3921], ["H", "2i", 0.4409, 0.8965, 0.72], ["S", "2i", 0.2825, 0.7063, 0.431], ["S", "2i", 0.3946, 0.2527, 0.0272]], "relaxed_in": "r²SCAN+rVV10", "starting_structure": "a measured one from the Crystallography Open Database"}, "values": {"gap_slope_with_pressure_meV_per_GPa": null, "gap_slope_with_log_volume_eV": null, "least_direct_gap_slope_with_log_volume_eV": null, "hydrostatic_bulk_modulus_GPa": 18.7}, "ground_state": {"method": "r²SCAN+rVV10", "program": "dft", "energy_above_hull_meV_per_atom": 86, "band_gap_eV": 3.88, "magnetic_order": "none"}, "notes_on_the_results": {"notes": ["With 2% less and more volume (steps of 0.02 in ln V), and the shape and atoms relaxed, the pressure changes by +0.40 and −0.34 GPa, which is a bulk modulus of 18.7 GPa. Each 1% of volume changes a by 0.30%, b by 0.58% and c by 0.22%, and the angles too.", "The r²SCAN+rVV10 gap changes by +14 meV when squeezed and by −22 meV when stretched. Those make no single slope. The squeezed side alone gives a dE/d ln V of −0.70 eV and the stretched side −1.10, and neither counts as a result.", "The least direct gap changes by −13 meV when squeezed and by −12 meV when stretched. Those make no single slope. The squeezed side alone gives a dE/d ln V of 0.65 eV and the stretched side −0.59, and neither counts as a result."]}, "run_times": {"this_property": ["r²SCAN+rVV10 relaxation in a fixed cell, 11 runs (23 atoms, 140 k-points): from 15 s (1 step) to 36 s (7 steps) on 16 vCPUs (AMD EPYC), summing to 5.0 min.", "r²SCAN+rVV10 single point with band energies, 3 runs (23 atoms, 30 k-points, bands at 60 k-points): 5 to 8 s each on 16 vCPUs (AMD EPYC), summing to 20 s.", "Together these used 85 vCPU-minutes."]}}